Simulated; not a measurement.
{"formula": "RbTmP4O12", "space_group": "P2_1/c", "property": "refractive index and optical absorption", "method": {"name": "r²SCAN by independent particles, moved to HSE06's gap, without excitons, local fields, phonons or spin–orbit coupling", "program": "our DFT code", "known_error": "We have no test with 4f electrons held in the core, and in our tests on 54 other crystals with direct gaps over 1.2 eV, it missed the refractive index measured below the gap by 3% on average."}, "notes": ["The 4f electrons of Tm are held in the core, so every transition from or to them is missing, and the real crystal can absorb light below these onsets.", "The onsets share the error of HSE06's gap. In our tests on 19 crystals other than halides to which it gave over 6 eV, HSE06 missed the measured gap, mostly an edge of absorption, by 0.65 eV on average, and was usually too narrow.", "The remaining notes are on the crystal's structure and ground state.", "Tm is calculated as trivalent, with its 4f electrons held in the core, so their moment and levels are left out. Its PAW file is pslibrary's, regenerated with an added f projector that was set by agreement with VASP.", "Tm's empty 4f level may really lie below the conduction band, and narrow the gap.", "The gap in r²SCAN is usually too narrow, unless a real 4f level lies inside it."], "values": {"refractive_index_at_long_wavelengths": 1.61, "electronic_permittivity": 2.6, "refractive_index_at_589_nm": 1.62, "birefringence_at_long_wavelengths": 0.008, "birefringence_at_589_nm": 0.009, "abbe_number": 82, "onset_of_direct_absorption_at_1_per_μm_eV": 8.34, "onset_above_band_gap_eV": 0.76, "onset_of_direct_absorption_at_10_per_μm_eV": 8.8, "direct_absorption_at_589_nm_per_μm": 0, "efficiency_of_an_ideal_solar_cell_0.5_μm_thick_by_direct_absorption_percent": 0.0}, "structure": {"cell": {"a": 10.199, "b": 8.793, "c": 12.685, "beta": 124.13}, "sites": [["Rb", "4e", 0.2331, 0.0629, 0.0428], ["Tm", "4e", 0.3158, 0.7278, 0.8176], ["P", "4e", 0.0248, 0.0241, 0.2802], ["P", "4e", 0.1985, 0.6128, 0.0247], ["P", "4e", 0.3272, 0.1708, 0.3685], ["P", "4e", 0.3906, 0.0919, 0.7424], ["O", "4e", 0.0364, 0.5508, 0.9011], ["O", "4e", 0.0737, 0.5868, 0.7191], ["O", "4e", 0.1349, 0.5933, 0.3016], ["O", "4e", 0.1555, 0.1571, 0.3455], ["O", "4e", 0.1634, 0.7146, 0.0997], ["O", "4e", 0.269, 0.0469, 0.5967], ["O", "4e", 0.2807, 0.2102, 0.756], ["O", "4e", 0.2973, 0.6727, 0.9818], ["O", "4e", 0.3719, 0.0256, 0.3367], ["O", "4e", 0.4249, 0.5427, 0.325], ["O", "4e", 0.4317, 0.2437, 0.4949], ["O", "4e", 0.4745, 0.6773, 0.7429]], "relaxed_in": "r²SCAN", "starting_structure": "a calculated one from the Materials Project"}, "ground_state": {"method": "r²SCAN", "program": "our DFT code", "energy_above_hull_meV_per_atom": 0, "magnetic_order_without_4f_moments": "none"}, "notes_on_the_results": {"notes": ["Every transition is moved up by 1.14 eV, which makes the least direct gap 7.59 eV, as in HSE06. That is also its band gap, to within 0.02 eV.", "The transition across r²SCAN's least direct gap, at Γ, is forbidden or nearly so: its Kane energy 2|p|²/m is under 0.01 eV. The first transition at that point whose mean Kane energy is 1 eV or more lies 1.19 eV higher.", "Direct absorption that is under 1 per μm, but can still matter in a thick piece, begins at the least direct gap of 7.59 eV.", "Some polarisation reaches 1 per μm at 8.16 eV, and at 8.52 eV all of them do, a spread of 0.37 eV. The first polarisation lies nearly perpendicular to the bc plane and the last at 12° from c, 83° apart.", "Up to 15 eV, the mean ε₂, smoothed by 0.1 eV, has a peak of 3.4 at 11.1 eV."]}, "run_times": {"this_property": ["Our DFT code, HSE06 single point with band energies (72 atoms, 8 k-points, bands at 5 k-points): 9.8 min on 32 vCPUs (AMD EPYC).", "Our DFT code, r²SCAN single point with independent-particle optics (72 atoms, 24 k-points, 12-point k-mesh for the optics, 463 bands, k·p interpolation between the k-points): 95 s on 16 vCPUs (AMD EPYC).", "Our DFT code, r²SCAN single point with independent-particle optics (72 atoms, 24 k-points, 1 k-point for the optics, 162 empty bands): 62 s on 16 vCPUs (AMD EPYC).", "Together these used 5.9 vCPU-hours."]}}